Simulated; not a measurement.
{"formula": "Sc3TiIr4", "space_group": "P4/mmm", "property": "orbital make-up of the electronic states", "method": {"name": "r²SCAN, with Löwdin's projections of the states", "program": "our DFT code", "known_error": "In our tests on 61 crystals, our DFT code and VASP agreed within 0.05 eV on a centre and 1 point on a share nine times in ten, but another choice of orbitals often changes a share by 10 to 60% of itself, and typically moves a centre by 0.1 eV, or by 0.3 for an early metal's d and 0.7 for a metal's p."}, "notes": ["Our DFT code projects the states on free atoms' orbitals, made orthogonal by Löwdin's method, and our own script averages over energy, so counts and shares are approximate.", "A shell's centre is the mean energy of the middle 80% of its filled states, over all its element's atoms, and its marks are the means around their 10% and 90% points. Its count includes its share of the bonds, so a formally empty shell has one too.", "Energies are from the Fermi level, and states are counted down to −12 eV, or −17 for Sc 3d and Ti 3d. A shell may have gaps between its marks, so its centre is a mean and needn't be a level. Weight in a distant band can pull a mark far out, and the centre too.", "Densities of states are of both spins, and are converged to about 5%, except beside narrow peaks and in dips. Those at the Fermi level are averaged over about 0.1 eV, so beside a steep edge they take in its tail.", "The rest of the states lies in shells that aren't named, such as most elements' outer s, or in no orbital, as between the atoms. Most metals' empty p shells aren't projected on, so their neighbours' counts and shares take in part of that weight.", "The d shell of Sc is wide enough to take in part of the neighbours' states, so its weight in the filled states and at the Fermi level can be too high.", "These states are calculated without spin–orbit coupling, which would split Ir 5d."], "values": {"filled_shells": {"Sc 3d": {"electrons_per_atom": 1.9, "centre_eV": -2.93, "lower_mark_eV": -4.9, "upper_mark_eV": -0.9}, "Ti 3d": {"electrons_per_atom": 2.8, "centre_eV": -3.43, "lower_mark_eV": -5.4, "upper_mark_eV": -1.0}, "Ir 5d": {"electrons_per_atom": 8.1, "centre_eV": -3.22, "lower_mark_eV": -4.8, "upper_mark_eV": -1.7}}, "states_at_the_fermi_level_per_eV_per_atom": 0.41, "mean_states_per_eV_per_atom_in_ranges_from_the_fermi_level": {"−1.5 to 0 eV": 0.4, "−0.3 to 0 eV": 0.36, "0 to 0.3 eV": 0.46, "0 to 1.5 eV": 0.85}, "shares_at_the_fermi_level_percent": {"Ir 5d": 37, "Ti 3d": 23, "Sc 3d": 18, "the rest": 22}, "states_at_the_fermi_level_per_eV_per_atom_of_its_element": {"Sc 3d": 0.2, "Ti 3d": 0.74, "Ir 5d": 0.3}}, "structure": {"cell": {"a": 3.089, "c": 13.592}, "sites": [["Sc", "1a", 0, 0, 0], ["Sc", "2g", 0, 0, 0.2507], ["Ti", "1b", 0, 0, 0.5], ["Ir", "2h", 0.5, 0.5, 0.1274], ["Ir", "2h", 0.5, 0.5, 0.3878]], "relaxed_in": "r²SCAN", "starting_structure": "a calculated one from the Alexandria database"}, "ground_state": {"method": "r²SCAN", "program": "our DFT code", "energy_above_hull_meV_per_atom": 20, "magnetic_order": "none"}, "notes_on_the_results": {"notes": ["Within 1.5 eV of the Fermi level the density of states, per eV and atom and averaged over about 0.1 eV, is highest (1.37) at the upper end of that range. Within 1.5 eV of the Fermi level it is lowest (0.26) at −0.65 eV."]}, "run_times": {"this_property": ["Our DFT code, r²SCAN single point with density of states (8 atoms, 432 k-points, 2,205-point k-mesh for the density of states): 12 s on 16 vCPUs (AMD EPYC)."]}}